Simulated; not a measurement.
{"formula": "Ti3Co2Ni", "space_group": "P-3m1", "property": "relaxed structure and formation energy", "method": {"name": "r²SCAN", "program": "our DFT code", "known_error": "On magnetic metals in our tests, it missed measured formation enthalpies by 0.08 eV per atom and volumes by 2% on average. Its competing phases and elements may have used any of our builds. Put on one zero, their energies agreed within 0.13 meV per atom in nine of ten, but about one magnetic run in fifty ended in another state."}, "notes": ["A learned potential took the relaxation's first steps, and DFT finished it. No distortion of lower symmetry was looked for, except any that an order of spins or orbitals brings, so the crystal may be unstable against one.", "The hull is built from a list of measured and predicted phases of these elements, in the same method. Most of those were relaxed by a learned potential and then loosely by DFT, which in a few left the potential's cell as it was.", "In our tests the cohesive energies of 22 transition metals missed by 0.4 eV per atom on average, and a compound carries its elements' errors in proportion.", "The states at the Fermi level are averaged over about 0.1 eV.", "A label such as Ti1 counts that element's sites, in the structure's order.", "The formation energy is relative to ω-Ti (lower in r²SCAN than its usual form), ferromagnetic fcc Co (lower in r²SCAN than its usual form) and ferromagnetic fcc Ni.", "Our list of phases has no other structure of this formula, so none was compared.", "r²SCAN puts the magnetic metals Cr, Fe and Co too low in energy beside many of their compounds, so one that has been made can seem unstable, most of all where that element is among its competing phases. In our tests, the formation energies of CoSb, Co₂P, Zr₂Co, HfCo₂, FeGe, FeSi and Cr₃Si lay about 0.1 to 0.2 eV per atom above measured ones, but those of Pt's alloys with Cr or Fe (CrPt₃, FePt, FePt₃ and Fe₃Pt) lay about as far below.", "r²SCAN can give a metal moments that are too large, or that the real one lacks, and can choose the wrong order."], "values": {"formation_energy_eV_per_atom": -0.372, "energy_above_hull_meV_per_atom": 34, "cohesive_energy_eV_per_atom": 5.06, "band_gap_eV": 0.0, "states_at_fermi_level_per_eV_per_atom": 0.66, "unenhanced_sommerfeld_coefficient_mJ_per_K2_per_mol_of_atoms": 1.56, "density_g_per_cm3": 6.61, "volume_Å3_per_atom": 13.41, "magnetic_order": "ferrimagnetic", "kind_of_order_is_decided_in_this_method": true, "net_moment_μB_per_formula_unit": 0.4, "dimensions_of_bonding": 3, "is_polar": false, "nearest_neighbours_Å": {"Ti–Co": 2.58, "Ti–Ni": 2.58}, "neighbours": {"Ti1": "5 Co (1 at 2.58, 3 at 2.59 and 1 at 2.60 Å), 3 Ni at 2.59 Å and 6 Ti (3 at 2.99 and 3 at 3.00 Å)", "Ti2": "1 Ni at 2.58 Å, 7 Co (3 at 2.59 and 4 at 2.60 Å) and 6 Ti at 2.99 Å", "Ti3": "4 Co (1 at 2.58 and 3 at 2.59 Å), 4 Ni at 2.60 Å and 6 Ti (3 at 2.99 and 3 at 3.00 Å)", "Co1": "8 Ti (2 at 2.58 and 6 at 2.59 Å) and 6 Co at 3.00 Å", "Co2": "8 Ti (6 at 2.59 and 2 at 2.60 Å) and 6 Ni at 3.00 Å", "Co3": "8 Ti (1 at 2.58, 3 at 2.59 and 4 at 2.60 Å), 3 Ni at 2.98 Å and 3 Co at 3.00 Å", "Ni": "8 Ti (1 at 2.58, 3 at 2.59 and 4 at 2.60 Å) and 6 Co (3 at 2.98 and 3 at 3.00 Å)"}, "lowest_mixture_of_other_formulas": [{"formula": "TiCo", "space_group": "Pm-3m", "share_of_atoms": 0.667, "formation_energy_eV_per_atom": -0.408, "structure_is_from": "the Materials Project"}, {"formula": "TiNi", "space_group": "Cmcm", "share_of_atoms": 0.333, "formation_energy_eV_per_atom": -0.4, "structure_is_from": "the Materials Project"}], "energy_above_that_mixture_meV_per_atom": 34}, "structure": {"cell": {"a": 4.235, "c": 10.36}, "sites": [["Ti", "2c", 0, 0, 0.2494], ["Ti", "2d", "1/3", "2/3", 0.0833], ["Ti", "2d", "1/3", "2/3", 0.583], ["Co", "1a", 0, 0, 0], ["Co", "1b", 0, 0, 0.5], ["Co", "2d", "1/3", "2/3", 0.8323], ["Ni", "2d", "1/3", "2/3", 0.3319]], "relaxed_in": "r²SCAN", "before_relaxation": {"source": "a calculated one from the Alexandria database", "space_group": "P-3m1", "cell": {"a": 4.219, "c": 10.374}, "sites": [["Ti", "2c", 0, 0, 0.2484], ["Ti", "2d", "1/3", "2/3", 0.0822], ["Ti", "2d", "1/3", "2/3", 0.5835], ["Co", "1a", 0, 0, 0], ["Co", "1b", 0, 0, 0.5], ["Co", "2d", "1/3", "2/3", 0.8344], ["Ni", "2d", "1/3", "2/3", 0.3319]]}}, "repeats": [{"of": "relaxation and ground state", "report": ["VASP relaxed Ti₃Co₂Ni again in r²SCAN, from our DFT code's structure but with its own starting spins, with VASP's own PAW files and energies of the elements. Our DFT code's values are in brackets.", "It has space group P-3m1, with a = 4.233 Å (4.235 Å), c = 10.369 Å (10.360 Å), and no atom shifted by more than 0.003 Å within the cell.", "Formation energy: −0.375 eV per atom (−0.372).", "Volume: 13.41 Å³ per atom (13.41).", "Gap: 0.00 eV (0.00).", "Net moment: 0.40 μB per formula unit (0.40).", "Largest site moment: 1.46 μB (1.45).", "Magnetism: ferrimagnetic, with a net moment of 0.40 μB per formula unit (μ₀M = 0.058 T). Spins are opposed in all of the Co3–Ni pairs at 2.98 Å and in none of the Co1–Co3 pairs at 3.00 Å. The moments within atomic spheres, whose radii are about 0.4 of each atom's shortest bond and so grow with it, are Ti1 −0.42, Ti2 −0.33, Ti3 −0.45, Co1 1.45, Co2 1.46, Co3 1.44, Ni −0.59 μB.", "This is the lowest state found from 27 collinear starts (three more did not converge). On the structure relaxed from parallel spins, rougher runs with fewer k-points give the states these energies in meV per Co or Ni atom, by the share of pairs that are opposed: this order (all of Co3–Ni at 2.98 Å, none of Co1–Co3 at 3.00 Å, all of Co2–Ni at 3.00 Å, none of Co2–Co3 at 4.22 Å and none of Co1–Co2 at 5.18 Å), 0; half of Co3–Ni at 2.98 Å, none of Co1–Co3 at 3.00 Å, half of Co2–Ni at 3.00 Å, none of Co2–Co3 at 4.22 Å and none of Co1–Co2 at 5.18 Å, +13.0; half of Co3–Ni at 2.98 Å, none of Co1–Co3 at 3.00 Å, half of Co2–Ni at 3.00 Å, all of Co2–Co3 at 4.22 Å and all of Co1–Co2 at 5.18 Å, +17.4. Some spins of a parallel start turned over by themselves, so there is no relaxed parallel state to compare with. The list leaves out further states, from +19.8 up."], "run_times": {"this_calculation": ["The learned potential PET-OMat, finite-difference Hessian to precondition DFT's relaxation, 2 runs: 10 s (24 atoms) and 11 s (12 atoms) on 4 vCPUs."]}}], "notes_on_the_results": {"notes": ["The relaxed crystal is itself among the listed phases, one from Alexandria."]}, "run_times": {"relaxation_and_ground_state": ["The learned potential PET-OMat, first guess at the structure, which DFT may not use (12 atoms): 10 s on 4 vCPUs (AMD EPYC).", "Our DFT code, r²SCAN single point (12 atoms, 72 k-points, spin-polarised): 3.1 min on 4 vCPUs (AMD EPYC).", "Our DFT code, r²SCAN relaxation, 3 runs (spin-polarised): from 16 s (12 atoms, 243 k-points, 6 steps) to 1.9 min (24 atoms, 294 k-points, 4 steps) on 16 vCPUs, summing to 2.9 min.", "Our DFT code, r²SCAN single point, 22 runs (12 atoms, 243 k-points, light settings): from 14 s to 94 s (spin-polarised) on 4 vCPUs (AMD EPYC), summing to 15 min.", "Our DFT code, r²SCAN single point, 10 runs (spin-polarised): from 10 s (12 atoms, 400 k-points, light settings) to 79 s (24 atoms, 200 k-points, light settings) on 16 vCPUs, summing to 7.9 min.", "Our DFT code, r²SCAN single point with band energies (12 atoms, 576 k-points, bands at 192 k-points, spin-polarised): 32 s on 16 vCPUs (AMD EPYC).", "Together these used 4.2 vCPU-hours."]}}